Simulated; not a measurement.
{"formula": "CaRuIn4", "space_group": "Pmma", "property": "Bader charges", "method": {"name": "r²SCAN, with Bader's analysis of the density", "program": "our DFT code", "known_error": "In our tests on over 100 crystals, our DFT code's and VASP's mean charges of an element differed by 0.01 e in the median, and by about 0.3 e at most, in perchlorates, where our DFT code's match a calculation with all the electrons."}, "notes": ["Sites are numbered by element in the order of the structure's list, and are given only where an element's atoms differ by 0.05 e or more.", "A Bader charge is not an oxidation state: in a salt it's usually smaller, and in an alloy it also counts how the atoms share the space.", "Our own script averages the atoms' charges, and gives any maximum of the density on a bond between two like atoms of a non-metal or metalloid to those atoms.", "Electrons between the atoms, as in an electride, count as an atom's unless the density has a maximum there."], "structure": {"cell": {"a": 8.829, "b": 4.208, "c": 7.506}, "sites": [["Ca", "2e", 0.25, 0, 0.3986], ["Ru", "2e", 0.25, 0, 0.8103], ["In", "2a", 0, 0, 0], ["In", "2f", 0.25, 0.5, 0.0648], ["In", "4j", 0.0678, 0.5, 0.685]], "relaxed_in": "r²SCAN", "starting_structure": "a calculated one from the Alexandria database"}, "values": {"mean_charges_e": {"Ca": 1.37, "Ru": -0.99, "In": -0.09}, "charges_of_unlike_sites_e": {"In1": 0.16, "In2": -0.2, "In3": -0.17}, "mean_basin_volumes_Å3": {"Ca": 15.5, "Ru": 22.0, "In": 25.5}}, "ground_state": {"method": "r²SCAN", "program": "our DFT code", "energy_above_hull_meV_per_atom": 70, "magnetic_order": "none"}, "run_times": {"this_property": ["Our DFT code, r²SCAN single point with Bader charges (12 atoms, 320 k-points): 17 s on 16 vCPUs (AMD EPYC)."]}}